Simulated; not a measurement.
{"title": "SiH₄ leaving (*Ge)SiH₃, with a neighbour's H, on Si₀.₅Ge₀.₅(100)-(2×1), with one H on each dimer atom (after 2 H₂), at site 4", "sort": "elimination of a saturated product", "process": "chemical etching, by neutral molecules or atoms in a vacuum, with no ions, light or solvent", "equation": "(*Ge)SiH₃ + *Ge–H → *Ge + *Ge + SiH₄(g)", "notation": "A star marks an atom that is bound to the rest of the solid, a dot a dangling bond, and (g) one molecule or atom in the gas.", "surface": "Si₀.₅Ge₀.₅(100)-(2×1), with one H on each dimer atom. The surface had already been through (*Ge)₂(*GeH)SiH + H₂(g) → (*Ge)₂SiH₂ + *GeH₂. Then came (*Ge)₂SiH₂ + H₂(g) → (*Ge)SiH₃ + *GeH. Each earlier step gave the lowest such product that a search found, whatever its barrier.", "series": [{"series": "A surface atom takes a neighbour's end group (the atom's end groups: H₃; the atom's bonds to the solid: 1; the earlier steps: 2 × H₂; the group that moves: H)", "what_changes": "the surface and its site", "here": "Si₀.₅Ge₀.₅(100)-(2×1), with one H on each dimer atom; site 4; (*Ge)SiH₃"}], "method": {"slab": "The slab was cut from the bulk crystal, with 7 atomic layers and an H-capped back. The lowest 2 layers and their H are held. For this record DFT relaxed all but the 32 held atoms of the slab's 84 (Ge₂₈Si₂₈H₂₈), in a periodic cell of 11.07 by 11.07 Å at 90° (1.22 nm²) that is 25 Å high. The cell's sides and the held atoms' places were set beforehand, with our DFT code, another plane-wave PAW code.", "dft": "Plane-wave PAW DFT in VASP 6.6.1, with a cutoff of 500 eV, a 2×2 mesh of k-points shifted from Γ by 0.5 and 0.5 of a step, Gaussian smearing of 0.01 eV and a dipole correction. Each gas is one molecule in a box, at the same cutoff. The PAW datasets are VASP's Ge_GW, Ge_d, H_GW and Si, whose projectors are applied in real space on slabs. Of an element's two, the one with the d shell as valence is for its atoms in the bonds that the search named, those that leave, those bound to N, O or F before the step, and a gas's. Structures were converged on r²SCAN+rVV10's own forces, to 0.03 eV/Å unless a doubt says otherwise, by our optimiser, in which a learned potential only chooses the next point. Each energy is then a single point from a fresh start, with its total moment held at a whole number. Where a closed shell on a slab had orbitals that polarise easily, or a narrow gap, a start with opposed moments was tried too, and a triplet if that won, if the gap was narrow or, in r²SCAN+rVV10, if one atom had filled and empty levels close together. A molecule with a small gap was tried at other total moments. Other methods began from r²SCAN+rVV10's moments, and on a slab kept an open shell's total. The lowest state is given, and that search can miss a lower one. The values in HSE06-D3(BJ), rev-vdW-DF2 and RPBE are such single points on r²SCAN+rVV10's structures, and not those methods' own minima or saddles. RPBE has no dispersion term, so can put a state that dispersion binds, as it does a large adsorbed molecule, far too high. Short launches in RPBE start each run, seed its spins, and print the charges of r²SCAN+rVV10's orbitals, which they then hold still. Their energies and forces, of which VASP can warn, aren't used. HSE06's exact exchange is on VASP's coarser grid (PRECFOCK = Fast), which by an estimate puts about 1% of such cases off by 0.02 to 0.05 eV, or over 10% of a small value.", "search": "Paths were searched with the potential PET-MAD (PET-MAD-S 1.6, learned from r²SCAN without spin), with D3(BJ) added. From 3 choices of reacting atoms it relaxed 107 poses with the bonds half made, tried to climb from 13 of them to saddles, and drove the bonds from 10 other starts, and found 12 paths, repeats included. 4 of the lowest paths were then tried in DFT. The record gives the lowest, preferring those without side reactions. Each saddle has a negative curvature in DFT, and was followed down on both sides. A lower path, or another reaction altogether, may exist. Beside those counts, a second search from 29 new starts, with another learned potential, offered DFT two further paths. The lowest product was also sought by a second search, from new starts.", "clusters": "A value “on a cluster” is the slab's in HSE06-D3(BJ), plus the named method's less HSE06-D3(BJ)'s on H22Ge7Si5, which is cut from each structure around the reacting atoms, with H on its 16 cut bonds. A gas is its own cluster. Those runs are PySCF's, all-electron and scalar-relativistic (X2C), with density fitting and no counterpoise correction. The functionals are in x2c-TZVPPall with added diffuse functions, and the VV10 and rVV10 terms are evaluated on densities that were converged without them. Whatever the cluster leaves out, such as most of a molecule's binding by dispersion, stays the hybrid's. As a test of the cut, the change from r²SCAN+rVV10 to HSE06-D3(BJ) in the barrier differs by 0.04 eV between cluster and slab, or 2% of that value. In six steps of deposition, ωB97M-V's values on a cluster lay a mean 0.07 eV (6%) from its values on the whole slab in our DFT code, mostly binding more, and 0.19 eV (25%) for one adsorption.", "zero_point_terms": "They are harmonic, from the vibrations of 15 atoms at and around the reacting bonds, with all the others held. DFT's are from central differences of 0.03 Å, which soften the turning of an X–H, so that a free H₂'s or HF's reads up to about 200i cm⁻¹. "}, "known_errors": ["Against seven measured activation energies of eliminations from silanes, halodisilanes and germanes in the gas, r²SCAN+rVV10 with zero-point terms was off by 0.18 eV on average (8%), and missed our mark on the changes between like reactions (0.28 eV off, or about 100% of their mean size). On those molecules ωB97M-V (7%) and CCSD(T) (5%) met our marks. Taking SiF₂, SiCl₂, GeCl₂ or GeBr₂ out of a whole dimer on a perfect (100) terrace needed about twice the energy that their measured desorption temperatures imply (2.1 eV or 93% more, for an assumed prefactor of 10¹⁴ per second), which missed our mark, so a real face probably loses them by another route. These checks, and any counts of repeated searches, are from calculations in our DFT code, another code. The quickest 26 of 28 steps that were searched afresh in both codes had the same sort of outcome, though in one a search found only a part of the path. Their r²SCAN+rVV10 barriers and other energies differed by a mean 0.018 eV (under 2%), and by at most 0.05 eV but for two reaction energies (0.13 and 0.28 eV), whose searches probably found different products. The other 2 weren't compared.", "In a random 44 steps with a whole barrier, a harder search from another seed moved that by a mean 0.04 eV (3%), and lowered no highest saddle by over 0.05 eV, but in two it found only a barrier 0.3 or 0.5 eV (5 or 48%) higher. Of eight with a partial or stray path, it lowered one by 1.05 eV (75% of those barriers' mean). Of 11 with no barrier, it gave a saddle in one. ", "Energies are electronic ones, extrapolated to no smearing, with no zero-point, thermal or entropy terms and no spin–orbit coupling. They hold for this slab and coverage, and the slab's size wasn't varied for this case.", "A surface that earlier steps prepared may not be in its lowest form. ", "The earlier steps leave the group in a pit, where its neighbours' new atoms can press on it, and its leaving relieves that strain. "], "doubts": ["The alloy is one random arrangement, with each layer half Ge and every dimer Si–Ge, whereas Ge gathers at a real face."], "reacting_bonds": {"mechanism_searched": "The reacting Si atom takes H from a nearby atom, and leaves. The two atoms that lose a bond are free to join.", "site_and_mechanism": "from a nearby atom", "bonds_to_form": ["Si53–H84"], "bonds_to_break": ["Ge45–H84", "Si53–Ge46"], "pairs_that_the_search_drew_together": ["Ge45–Ge46"]}, "outcome": "One saddle was found on the path.", "values": [{"quantity": "barrier", "definition": "The energy of the saddle less that of the surface before the step.", "eV": {"r²SCAN+rVV10": 1.53, "HSE06-D3(BJ)": 1.57, "rev-vdW-DF2": 1.24, "RPBE": 1.17, "ωB97M-V on a cluster": 1.6}, "agreement": "The slab's 3 methods with dispersion span 0.33 eV, or 22% of r²SCAN+rVV10's value.", "zero_point_term_to_add_eV": {"r²SCAN+rVV10": -0.06}}, {"quantity": "reverse barrier", "definition": "The energy of the saddle less that of the path's end.", "eV": {"r²SCAN+rVV10": 0.69, "HSE06-D3(BJ)": 0.64, "rev-vdW-DF2": 0.75, "RPBE": 0.93, "ωB97M-V on a cluster": 0.51}, "agreement": "The slab's 3 methods with dispersion span 0.11 eV, or 16% of r²SCAN+rVV10's value.", "zero_point_term_to_add_eV": {"r²SCAN+rVV10": -0.03}}, {"quantity": "reaction energy", "definition": "The energy of the products apart less that of the surface before the step. It's negative where the step releases energy. The surface after is the lowest of 2 relaxed forms.", "eV": {"r²SCAN+rVV10": 1.1, "HSE06-D3(BJ)": 1.3, "rev-vdW-DF2": 0.77, "RPBE": 0.05, "ωB97M-V on a cluster": 1.43}, "agreement": "The slab's 3 methods with dispersion agree on the sign, and span 0.53 eV, or 48% of r²SCAN+rVV10's value. RPBE, without dispersion, has the same sign as r²SCAN+rVV10.", "zero_point_term_to_add_eV": {"r²SCAN+rVV10": -0.06}}, {"quantity": "reaction energy before anything leaves", "definition": "The energy of the path's end less that of the surface before the step.", "eV": {"r²SCAN+rVV10": 0.84, "HSE06-D3(BJ)": 0.93, "rev-vdW-DF2": 0.49, "RPBE": 0.24, "ωB97M-V on a cluster": 1.09}, "agreement": "The slab's 3 methods with dispersion agree on the sign, and span 0.44 eV, or 52% of r²SCAN+rVV10's value. RPBE, without dispersion, has the same sign as r²SCAN+rVV10.", "zero_point_term_to_add_eV": {"r²SCAN+rVV10": -0.03}}, {"quantity": "desorption energy of what leaves", "definition": "The energy of the products apart less that of the path's end. It includes the surface's relaxation afterwards, and no barrier to it was searched for.", "eV": {"r²SCAN+rVV10": 0.26, "HSE06-D3(BJ)": 0.37, "rev-vdW-DF2": 0.28, "RPBE": -0.18, "ωB97M-V on a cluster": 0.34}, "agreement": "The slab's 3 methods with dispersion agree on the sign, and span 0.11 eV, or 42% of r²SCAN+rVV10's value. RPBE, without dispersion, has the opposite sign to r²SCAN+rVV10.", "zero_point_term_to_add_eV": {"r²SCAN+rVV10": -0.03}}], "rate_constants": {"about": "log₁₀ of rates in s⁻¹ over one saddle at one site, by harmonic transition-state theory. Each takes its method's energies, and r²SCAN+rVV10's quantum vibrations of the atoms that the zero-point terms cover, with those under 50 cm⁻¹ raised to that. The spread is that of the methods with dispersion. It isn't the whole error, since tunnelling, other paths, anharmonic motion and the other atoms' entropy are left out. None is given where a barrier is too low for the theory, or from a molecule that the method binds by under 3kT. They haven't been checked against measurements, and aren't rates of growth or etching.", "tables": [{"of": "From the surface before the step over the saddle.", "rates": [{"celsius": 25, "log10_per_second": {"r²SCAN+rVV10": -11.5, "HSE06-D3(BJ)": -12.3, "rev-vdW-DF2": -6.6, "RPBE": -5.5, "ωB97M-V on a cluster": -12.8}, "spread_in_decades": 6.2}, {"celsius": 250, "log10_per_second": {"r²SCAN+rVV10": -0.6, "HSE06-D3(BJ)": -1.0, "rev-vdW-DF2": 2.2, "RPBE": 2.9, "ωB97M-V on a cluster": -1.3}, "spread_in_decades": 3.5}, {"celsius": 600, "log10_per_second": {"r²SCAN+rVV10": 5.3, "HSE06-D3(BJ)": 5.0, "rev-vdW-DF2": 7.0, "RPBE": 7.4, "ωB97M-V on a cluster": 4.9}, "spread_in_decades": 2.1}]}, {"of": "Backwards from the path's end over the saddle.", "rates": [{"celsius": 25, "log10_per_second": {"r²SCAN+rVV10": 0.5, "HSE06-D3(BJ)": 1.3, "rev-vdW-DF2": -0.4, "RPBE": null, "ωB97M-V on a cluster": 3.5}, "spread_in_decades": 3.9}, {"celsius": 250, "log10_per_second": {"r²SCAN+rVV10": 5.3, "HSE06-D3(BJ)": 5.7, "rev-vdW-DF2": 4.7, "RPBE": null, "ωB97M-V on a cluster": 7.0}, "spread_in_decades": 2.3}, {"celsius": 600, "log10_per_second": {"r²SCAN+rVV10": 7.8, "HSE06-D3(BJ)": 8.1, "rev-vdW-DF2": 7.5, "RPBE": null, "ωB97M-V on a cluster": 8.8}, "spread_in_decades": 1.3}]}]}, "notes": ["Where two minima follow each other on the path, the saddle between them wasn't located. They can differ in conformation or in bonding.", "A separate search over sites and conformers found no product of this equation alone that lies more than 0.05 eV below this path's."], "states": {"about": "All of these are r²SCAN+rVV10's, unless a key names another method. An atom's number is its place in the cell, and a bonded neighbour is any atom within about 1.3 times the sum of the covalent radii, which at a saddle can be a mere contact. Energies count from the surface before the step, with any arriving gas far away. An imaginary wavenumber is from DFT's curvature along a direction that the optimiser's model gave, so its size is roughly a lower limit. Stiff vibrations are the harmonic ones above 1300 cm⁻¹, of the atoms around the reacting bonds alone. A slab's gap and edges are those of the whole thin slab at its k-points, surface states and underside included, so they aren't the material's own. Those points omit Γ, so they can overstate even the slab's gap, and serve only to compare states. Where a molecule has no bound empty level, its LUMO is a state of its box. The dipole is the whole cell's, and is positive where its positive end is on top. Bader's charges are left out where their basins were doubtful, and on a slab with covalent bonds between like atoms, where their signs can mislead. Hirshfeld's are on another scale, and are usually several times smaller. ", "in_order": [{"state": "the surface before the step", "is": "a minimum", "energy_eV": 0.0, "lengths_Å": {"Si53–H84": 2.34, "Ge45–H84": 1.54, "Si53–Ge46": 2.39, "Ge45–Ge46": 4.03}, "stiff_vibrations_per_cm": [2046, 2056, 2088, 2166, 2199, 2214], "bonded_neighbours_Å": {"Ge45": "H84 1.54, Si37 2.38, Si40 2.43, Ge52 2.43", "Ge46": "Si53 2.39, Ge54 2.44, Ge33 2.45, Ge38 2.47", "Si53": "H81 1.48, H83 1.48, H77 1.49, Ge46 2.39", "H84": "Ge45 1.54"}, "hirshfeld_charges_e": {"Ge45": 0.04, "Ge46": 0.01, "Si53": 0.2, "H84": -0.07}, "gap_eV": {"r²SCAN+rVV10": 1.77, "HSE06-D3(BJ)": 2.16}, "band_edges_from_the_vacuum_eV": {"r²SCAN+rVV10": {"highest_filled": -5.09, "lowest_empty": -3.33}, "HSE06-D3(BJ)": {"highest_filled": -5.3, "lowest_empty": -3.14}}, "dipole_e_Å": -0.02}, {"state": "the path's start", "is": "a minimum", "energy_eV": 0.0, "lengths_Å": {"Si53–H84": 2.33, "Ge45–H84": 1.54, "Si53–Ge46": 2.39, "Ge45–Ge46": 4.03}}, {"state": "intermediate 1", "is": "a minimum", "energy_eV": 0.0, "lengths_Å": {"Si53–H84": 2.37, "Ge45–H84": 1.54, "Si53–Ge46": 2.39, "Ge45–Ge46": 4.03}}, {"state": "the saddle", "is": "a saddle", "energy_eV": 1.53, "lengths_Å": {"Si53–H84": 1.53, "Ge45–H84": 1.93, "Si53–Ge46": 3.21, "Ge45–Ge46": 3.88}, "angles_deg": {"Ge45–H84–Si53": 170, "Ge46–Si53–H84": 65}, "stiff_vibrations_per_cm": [1784, 2021, 2089, 2172, 2247, 2268], "bonded_neighbours_Å": {"Ge45": "H84 1.93, Si37 2.40, Si40 2.42, Ge52 2.44", "Ge46": "Ge38 2.46, Ge54 2.48, Ge33 2.49", "Si53": "H77 1.48, H81 1.48, H83 1.49, H84 1.53", "H84": "Si53 1.53, Ge45 1.93"}, "hirshfeld_charges_e": {"Ge45": 0.13, "Ge46": -0.06, "Si53": 0.29, "H84": -0.08}, "gap_eV": {"r²SCAN+rVV10": 0.55, "HSE06-D3(BJ)": 0.88}, "dipole_e_Å": 0.08}, {"state": "the path's end", "is": "a minimum", "energy_eV": 0.84, "lengths_Å": {"Si53–H84": 1.48, "Ge45–H84": 3.14, "Si53–Ge46": 4.12, "Ge45–Ge46": 3.1}, "stiff_vibrations_per_cm": [2037, 2061, 2213, 2219, 2226, 2230], "bonded_neighbours_Å": {"Ge45": "Si37 2.41, Si40 2.46, Ge52 2.56", "Ge46": "Ge38 2.44, Ge33 2.47, Ge54 2.58", "Si53": "H81 1.48, H83 1.48, H77 1.48, H84 1.48", "H84": "Si53 1.48"}, "hirshfeld_charges_e": {"Ge45": 0.02, "Ge46": 0.03, "Si53": 0.26, "H84": -0.08}, "gap_eV": {"r²SCAN+rVV10": 0.73, "HSE06-D3(BJ)": 1.07}, "dipole_e_Å": -0.03}, {"state": "the surface after the step", "is": "a minimum", "lengths_Å": {"Ge45–Ge46": 3.1}, "stiff_vibrations_per_cm": [2040, 2064], "bonded_neighbours_Å": {"Ge45": "Si37 2.42, Si40 2.46, Ge52 2.56", "Ge46": "Ge38 2.44, Ge33 2.47, Ge54 2.58"}, "hirshfeld_charges_e": {"Ge45": 0.01, "Ge46": 0.02}, "gap_eV": {"r²SCAN+rVV10": 0.73, "HSE06-D3(BJ)": 1.06}, "band_edges_from_the_vacuum_eV": {"r²SCAN+rVV10": {"highest_filled": -5.17, "lowest_empty": -4.44}, "HSE06-D3(BJ)": {"highest_filled": -5.34, "lowest_empty": -4.28}}, "dipole_e_Å": -0.04}, {"state": "the leaving gas", "is": "a molecule of SiH₄", "lengths_Å": {"Si53–H84": 1.48}, "stiff_vibrations_per_cm": [2231, 2241, 2242, 2242], "bonded_neighbours_Å": {"Si53": "H81 1.48, H84 1.48, H83 1.48, H77 1.48", "H84": "Si53 1.48"}, "hirshfeld_charges_e": {"Si53": 0.29, "H84": -0.07}, "homo_lumo_gap_eV": {"r²SCAN+rVV10": 8.73, "HSE06-D3(BJ)": 8.97}}]}, "structures": {"about": "Positions in Å of the reacting groups and the atoms that hold them, with the vacuum along +z. The minima and saddles are r²SCAN+rVV10's. The slab is periodic in its plane, so two bonded atoms may be printed a cell apart.", "the path's start": "Ge33 13.84 5.52 12.59; Si37 8.24 5.57 12.36; Ge38 11.00 8.22 12.51; Si40 11.11 2.76 12.56; Ge45 9.56 4.18 13.77; Ge46 12.47 6.96 14.03; Ge52 7.76 3.34 15.17; Si53 12.13 5.62 15.98; Ge54 13.39 8.94 15.11; H77 12.05 4.17 15.71; H81 13.39 5.86 16.75; H83 10.99 6.05 16.83; H84 10.31 5.24 14.59", "the saddle": "Ge33 13.72 5.59 12.67; Si37 8.32 5.63 12.41; Ge38 11.07 8.25 12.48; Si40 11.16 2.70 12.53; Ge45 9.48 3.98 13.71; Ge46 12.12 6.79 14.16; Ge52 7.67 3.27 15.17; Si53 11.36 4.74 16.51; Ge54 13.28 8.78 15.09; H77 12.82 4.73 16.31; H81 10.84 5.97 17.14; H83 10.96 3.55 17.31; H84 10.61 4.50 15.20", "the path's end": "Ge33 13.78 5.46 12.62; Si37 8.35 5.61 12.39; Ge38 10.99 8.26 12.39; Si40 11.14 2.78 12.59; Ge45 9.91 4.48 13.85; Ge46 12.08 6.69 13.91; Ge52 7.95 3.47 15.15; Si53 11.68 4.32 17.26; Ge54 13.18 8.69 15.11; H77 12.84 5.07 16.71; H81 10.52 5.23 17.40; H83 12.04 3.76 18.59; H84 11.33 3.21 16.34"}, "run_times": ["search for the lowest product with the learned potential PET-MAD and D3(BJ), 3 runs (82 to 84 atoms): 191 to 222 s each on 16 vCPUs (AMD EPYC).", "relaxations with the learned potential PET-MAD and D3(BJ) (84 atoms): 155 s on 8 vCPUs (AMD EPYC).", "search for the step's paths with the learned potential PET-MAD and D3(BJ) (84 atoms): 899 s on 16 vCPUs (Intel Xeon).", "starts for a second search with the learned potential PET-MAD and D3(BJ) (84 atoms): 334 s on 8 vCPUs (AMD EPYC).", "searches for saddles and their ends with a learned potential, and not DFT (84 atoms): 18 s on one shared H100.", "single points on a second search's paths with the learned potential PET-MAD and D3(BJ) (84 atoms): 70 s on 4 vCPUs (AMD EPYC).", "first guesses at the step's saddles with the learned potential PET-MAD and D3(BJ) (84 atoms): 318 s on 16 vCPUs (AMD EPYC).", "relaxations with a learned potential, and not DFT (79 atoms): 7 s on one shared H100.", "checks of the proposed structures with the learned potential PET-MAD and D3(BJ) (84 atoms): 43 s on 8 vCPUs (AMD EPYC).", "single points of a molecule or a capped cluster in HSE06-D3(BJ), ωB97M-V, r²SCAN+rVV10, in a triple-zeta basis, in PySCF, 3 runs (34 atoms): 353 to 663 s each on 32 vCPUs (AMD EPYC, Intel Xeon).", "single points of a molecule or a capped cluster in HSE06-D3(BJ), ωB97M-V, r²SCAN+rVV10, in a triple-zeta basis, in PySCF (29 atoms): 678 s on 16 vCPUs (AMD EPYC).", "single points of a molecule or a capped cluster in HSE06-D3(BJ), ωB97M-V, r²SCAN+rVV10, in a triple-zeta basis, in PySCF (5 atoms): 21 s on 8 vCPUs (AMD EPYC)."]}